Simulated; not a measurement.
{"formula": "C20H34N4O18U2", "space_group": "P-1", "property": "refractive index and optical absorption", "method": {"name": "r²SCAN+rVV10 by independent particles, moved to HSE06's gap, without excitons, local fields, phonons or spin–orbit coupling", "program": "dft", "known_error": "In our tests on 54 crystals with direct gaps over 1.2 eV, it missed the refractive index measured below the gap by 3% on average, while Abbe numbers were about a quarter too high, and absorption near the edge was often only half the measured."}, "notes": ["The onsets share the error of HSE06's gap.", "Coordinates of k are in the reciprocal axes of the conventional cell.", "The remaining notes are on the crystal's structure and ground state.", "The gap in r²SCAN+rVV10 is typically 20 to 30% too narrow, by our tests.", "With spin–orbit coupling a gap in r²SCAN+rVV10 is usually too narrow, so it needn't be nearer the real one than the gap without."], "caution": "Some of these results are doubtful; see the notes after them.", "structure": {"cell": {"a": 8.542, "b": 8.451, "c": 10.515, "alpha": 72.65, "beta": 77.18, "gamma": 81.11}, "sites": [["N", "2i", 0.071, 0.1543, 0.1467], ["N", "2i", 0.2129, 0.0063, 0.7588], ["H", "2i", 0.0245, 0.1177, 0.3583], ["H", "2i", 0.0536, 0.2404, 0.8801], ["H", "2i", 0.0757, 0.6244, 0.8264], ["H", "2i", 0.0697, 0.6405, 0.5015], ["H", "2i", 0.1015, 0.0642, 0.7388], ["H", "2i", 0.1059, 0.7017, 0.9569], ["H", "2i", 0.1508, 0.9408, 0.972], ["H", "2i", 0.1961, 0.3599, 0.0224], ["H", "2i", 0.2009, 0.2111, 0.2768], ["H", "2i", 0.2137, 0.8387, 0.6504], ["H", "2i", 0.2527, 0.2893, 0.8164], ["H", "2i", 0.2308, 0.7117, 0.4921], ["H", "2i", 0.3122, 0.1658, 0.0552], ["H", "2i", 0.3354, 0.7679, 0.7746], ["H", "2i", 0.3522, -0.0143, 0.905], ["H", "2i", 0.4037, 0.165, 0.6789], ["H", "2i", 0.4146, 0.0062, 0.5994], ["U", "2i", 0.3164, 0.5627, 0.2821], ["C", "2i", 0.0809, 0.7396, 0.8539], ["C", "2i", 0.1267, 0.1175, 0.2747], ["C", "2i", 0.1774, 0.2042, 0.8977], ["C", "2i", 0.1952, 0.2263, 0.0321], ["C", "2i", 0.2186, 0.9476, 0.3166], ["C", "2i", 0.2182, 0.8294, 0.755], ["C", "2i", 0.2274, 0.0257, 0.8926], ["C", "2i", 0.2452, 0.2185, 0.5378], ["C", "2i", 0.3326, 0.0962, 0.6435], ["C", "2i", 0.4871, 0.5932, 0.9656], ["O", "2i", 0.0957, 0.2322, 0.5608], ["O", "2i", 0.1293, 0.5285, 0.2513], ["O", "2i", 0.1856, 0.6063, 0.5004], ["O", "2i", 0.2352, 0.8494, 0.2417], ["O", "2i", 0.2678, 0.911, 0.4261], ["O", "2i", 0.3383, 0.2988, 0.435], ["O", "2i", 0.408, 0.6823, 0.0385], ["O", "2i", 0.453, 0.3596, 0.1579], ["O", "2i", 0.4948, 0.4016, 0.6915]], "relaxed_in": "r²SCAN+rVV10", "starting_structure": "a measured one from the Crystallography Open Database"}, "values": {"refractive_index_at_long_wavelengths": 1.65, "electronic_permittivity": 2.73, "refractive_index_at_589_nm": 1.68, "refractive_index_at_589_nm_by_polarisation": {"at 41° from b": 1.66, "at 41° from a": 1.68, "at 47° from c": 1.69}, "birefringence_at_long_wavelengths": 0.037, "birefringence_at_589_nm": 0.035, "abbe_number": 38, "onset_of_direct_absorption_at_1_per_μm_eV": 3.3, "onset_above_band_gap_eV": 0.25, "onset_of_direct_absorption_at_10_per_μm_eV": 4.54, "direct_absorption_at_589_nm_per_μm": 0, "efficiency_of_an_ideal_solar_cell_0.5_μm_thick_by_direct_absorption_percent": 1.3}, "ground_state": {"method": "r²SCAN+rVV10", "program": "dft", "energy_above_hull_meV_per_atom": 159, "magnetic_order": "none"}, "notes_on_the_results": {"notes": ["Every transition is moved up by 1.62 eV, which makes the least direct gap 3.05 eV, as in HSE06. That is also its band gap.", "The transition across r²SCAN+rVV10's least direct gap, at the zone-boundary point k = (0.5, 0.5, 0.5), is forbidden or nearly so: its Kane energy 2|p|²/m is under 0.01 eV. No transition at that point up to 3.0 eV higher has a mean Kane energy of 1 eV.", "Some polarisation reaches 1 per μm at 3.11 eV, but from 3.53 to 4.25 eV none does, and only at 4.46 eV do they all. The first polarisation lies nearly perpendicular to the ac plane and the last at 11° from a, 86° apart. In between, the strongest absorption falls back to 0.00 per μm, at 3.68 eV.", "Up to 10 eV, the mean ε₂, smoothed by 0.1 eV, has 5 peaks, of which the lowest in energy and the most prominent are 0.78 at 4.6 eV, 0.50 at 6.5 eV, 0.73 at 7.2 eV and 2.2 at 8.9 eV.", "Sunlight (AM1.5G) offers 1.6 mA/cm² above the band gap of 3.05 eV, of which a film 500 nm thick on a mirror, with no reflection at its front, absorbs 0.5. With only the radiative loss of a perfect absorber with that gap, a film's efficiency would be 1.3%. That is as uncertain as the absorption near the edge.", "The shift exceeds the gap that it corrects, so the strength of the absorption near the edge is uncertain. Local fields would lower the index and the absorption most for light polarised perpendicular to its layers. In our tests on four layered semiconductors, that index less the one within the layers was 0.2 to 0.6 too high, so a large birefringence may be half the real one, and a small one many times too small or of the wrong sign. With an empty 5f shell, the real absorption can begin far under HSE06's gap. UO₃'s begins about 1 eV under it (Wei et al., Chem. Sci. 16, 6744, 2025), and uranyl salts absorb from 2.5 eV (Skrodzki et al., Sci. Rep. 8, 11629, 2018), though our HSE06 gives UO₂F₂ a gap of 5.0 eV. If p, d or f levels of uranium form a band edge, spin–orbit coupling mixes them, which can brighten a weak or forbidden transition, though not one that parity forbids, and can shrink the spread between polarisations. r²SCAN+rVV10 misplaces the f levels of uranium, so the transitions from or to them are unreliable.", "Spin–orbit coupling, which is left out, narrows the least direct gap by 0.20 eV, and may move the onsets by as much.", "A weaker band lies below the main absorption, and the onset at 1 per μm may be either's.", "A uranyl group also absorbs light from about 2.5 eV (Skrodzki et al., 2018, Sci. Rep. 8, 11629), by an excitation within the group, which a band gap leaves out.", "The remaining notes are on the crystal's structure and ground state.", "The ground state's band edges weren't searched for again with spin–orbit coupling, so its gap with that may be too wide."]}, "run_times": {"this_property": ["HSE06 single point with band energies (78 atoms, 18 k-points, bands at 6 k-points): 9.7 min on 32 vCPUs (AMD EPYC).", "r²SCAN+rVV10 single point with independent-particle optics (78 atoms, 32 k-points, 337 bands, k·p interpolation between the k-points): 59 s on 16 vCPUs (AMD EPYC).", "r²SCAN+rVV10 single point with independent-particle optics (78 atoms, 32 k-points, 1 k-point for the optics, 116 empty bands): 71 s on 16 vCPUs (AMD EPYC).", "Together these used 5.7 vCPU-hours."]}}